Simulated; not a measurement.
{"formula": "Cs2LiNbTe4", "space_group": "Fddd", "property": "electric field gradients and quadrupole couplings", "method": {"name": "r²SCAN+rVV10", "program": "dft", "known_error": "In our tests on 74 crystals, 83 quadrupole couplings of various elements lay typically 10% from the measured ones, and within 25% four times in five, though small ones can be far off."}, "notes": ["The gradients are for atoms at rest. Vzz is the tensor's principal value of largest size. A coupling is the size of eQVzz/h, for the isotope's tabulated quadrupole moment Q (Stone, IAEA, INDC(NDS)-0833, 2021).", "Spin–orbit coupling is left out, which can move the gradients at and beside Te. In our tests it moved some heavy elements' by next to nothing, and Bi's in Bi₂Se₃ by over half.", "The remaining notes are on the crystal's structure and ground state.", "The gap in r²SCAN+rVV10 is typically 20 to 30% too narrow, by our tests."], "caution": "Some of these results are doubtful; see the notes after them.", "structure": {"origin_choice": 2, "cell": {"a": 6.542, "b": 14.741, "c": 26.915}, "sites": [["Cs", "16g", 0.125, 0.125, 0.3033], ["Li", "8a", 0.125, 0.125, 0.125], ["Nb", "8b", 0.125, 0.125, 0.625], ["Te", "32h", 0.1092, 0.2733, 0.8193]], "relaxed_in": "r²SCAN+rVV10", "starting_structure": "a calculated one from the Alexandria database"}, "values": {"sites": {"Cs": {"Vzz_1e21_V_per_m2": 4.88, "asymmetry": 0.95, "isotope": "133Cs", "quadrupole_coupling_size_MHz": 0.405, "highest_NQR_line_MHz": 0.078}, "Li": {"Vzz_1e21_V_per_m2": -0.057, "asymmetry": 0.22, "isotope": "7Li", "quadrupole_coupling_size_MHz": 0.055, "highest_NQR_line_MHz": 0.028}, "Nb": {"Vzz_1e21_V_per_m2": -1.4, "asymmetry": 0.74, "Vzz_axis": "along a", "isotope": "93Nb", "quadrupole_coupling_size_MHz": 10.9, "highest_NQR_line_MHz": 1.73}, "Te": {"Vzz_1e21_V_per_m2": 1.17, "asymmetry": 0.88}}}, "ground_state": {"method": "r²SCAN+rVV10", "program": "dft", "energy_above_hull_meV_per_atom": 25, "magnetic_order": "none"}, "notes_on_the_results": {"notes": ["By Löwdin's projections, Nb's d orbitals hold 4.10 electrons, and dxy + dx²−y² − (dxz + dyz)/2 − dz² is −0.05, with z along the axis of Vzz. These counts move charge from anions to cations, so they compare only between sites with like neighbours, and to about 0.03 electron. A positive imbalance makes Vzz more positive, but uneven p orbitals, which aren't counted, often outweigh it.", "Where the asymmetry is near 1, Vzz's sign and axis say little.", "The remaining notes are on the crystal's structure and ground state.", "Another structure of this formula, one built by analogy with a form of Cs₂LiNbSe₄, in space group Fddd too but with its atoms arranged differently, lies 19 meV per atom below the crystal."]}, "run_times": {"this_property": ["r²SCAN+rVV10 single point with electric field gradients (16 atoms, 81 k-points): 9 s on 16 vCPUs (AMD EPYC).", "r²SCAN+rVV10 single point (16 atoms, 81 k-points): 16 s on 16 vCPUs (AMD EPYC).", "Together these used 6.7 vCPU-minutes."]}}